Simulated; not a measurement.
{"series": "Cu(dmap)2* + H* → Cu(dmap)* + Hdmap* (Hdmap is 1-dimethylamino-2-propanol, C5H13NO) (dmap is 1-dimethylamino-2-propoxide, C5H12NO), on the clean faces of conductors", "what_changes": "the face", "about": "These values are gathered from the members' own records, and the series may have further members that aren't given here. A pair of members is compared in the methods that have both. The methods disagree on it if two put it in opposite orders, each by more than any stated margin, and it's otherwise too close to tell if one is within that margin. Signs are counted likewise. A percentage is null where the mean size is within the margin. Agreement between methods doesn't show that they're right.", "quantities": [{"quantity": "the reaction's energy, in eV", "methods_and_checks": ["Plane-wave PAW DFT. rev-vdW-DF2 made the structures and vibrations, from starts that learned potentials proposed, and r²SCAN+rVV10, optB88-vdW and RPBE are single points on those structures. optB88-vdW is close kin to rev-vdW-DF2, so their agreement shows little, and RPBE has no dispersion, so it binds large fragments too weakly. A star marks what is adsorbed. Each fragment is alone in its cell on a clean face, where a film that grows is crowded and rough. Energies are electronic, with no zero-point energy unless they say so. Against 9 binding energies of H, O and small molecules on Ru, Rh and Ir, derived from measurements, the mean absolute error was 0.33 eV (29% of the mean size) in rev-vdW-DF2, 0.49 (43%) in r²SCAN+rVV10, 0.33 (29%) in optB88-vdW and 0.29 (25%) in RPBE. In rev-vdW-DF2, all of them were too strong. RPBE's error is mostly that of NH₃ and two alkanes, which it binds too weakly or not at all. In rev-vdW-DF2, 7 differences between them of over 0.2 eV (0.61 on average) were 25% off, and 100% had the right sign. So rev-vdW-DF2 missed our pass mark (0.2 eV and 25%, with differences under 50% off and 85% right in sign). Trends between faces are barely tested. No measured case had a halogen, a precursor or a large ligand, or was on Mo or a compound. In all 26 whole reactions that were checked against tabulated enthalpies (of metal halides, carbonyls and RuO₄), all four methods put the way from the gaseous precursor to the film too far uphill, by a mean 1.6 to 1.9 eV a molecule (47% to 57% of the mean size). Their spread doesn't show this error, and how it's shared among the steps is unknown."], "members": [{"member": "Cu(111)", "rev-vdW-DF2": -0.18, "r²SCAN+rVV10": -0.1, "optB88-vdW": -0.13, "RPBE": -0.28}, {"member": "η₂-CuAl(001)", "rev-vdW-DF2": 0.37, "r²SCAN+rVV10": 0.43, "optB88-vdW": 0.58, "RPBE": -0.07}, {"member": "θ-CuAl₂(001)", "note": "Cu(dmap)2* is 0.27 eV higher in rev-vdW-DF2 in the lowest pose found with no bond past the usual limit.", "rev-vdW-DF2": 0.29, "r²SCAN+rVV10": 0.24, "optB88-vdW": 0.46, "RPBE": 0.0}, {"member": "θ-CuAl₂(101)", "rev-vdW-DF2": -0.53, "r²SCAN+rVV10": -0.58, "optB88-vdW": -0.35, "RPBE": -0.3}], "agreement": {"margin": 0.05, "all methods but RPBE": {"on_each_member's_sign": {"agree": 4, "disagree": 0}, "on_each_pair's_order": {"agree": 6, "disagree": 0}}, "all methods": {"on_each_member's_sign": {"agree": 2, "disagree": 1, "too_close_to_tell": 1}, "on_each_pair's_order": {"agree": 4, "disagree": 1, "too_close_to_tell": 1}}, "r²SCAN+rVV10 against rev-vdW-DF2": {"on_each_member's_sign": {"agree": 4, "disagree": 0}, "on_each_pair's_order": {"agree": 6, "disagree": 0}, "mean_difference": 0.01, "mean_absolute_difference_as_percent_of_the_mean_size": 17.5, "mean_absolute_difference_in_changes_between_members_as_percent_of_their_mean_size": 15.8}, "optB88-vdW against rev-vdW-DF2": {"on_each_member's_sign": {"agree": 4, "disagree": 0}, "on_each_pair's_order": {"agree": 6, "disagree": 0}, "mean_difference": 0.153, "mean_absolute_difference_as_percent_of_the_mean_size": 44.5, "mean_absolute_difference_in_changes_between_members_as_percent_of_their_mean_size": 15.5}, "RPBE against rev-vdW-DF2": {"on_each_member's_sign": {"agree": 2, "disagree": 1, "too_close_to_tell": 1}, "on_each_pair's_order": {"agree": 4, "disagree": 1, "too_close_to_tell": 1}, "mean_difference": -0.15, "mean_absolute_difference_as_percent_of_the_mean_size": 77.4, "mean_absolute_difference_in_changes_between_members_as_percent_of_their_mean_size": 69.4}}}, {"quantity": "the barrier, as the rise from the reactants to the highest of them, the top and the products, in eV", "methods_and_checks": ["Plane-wave PAW DFT. rev-vdW-DF2 made the structures and vibrations, from starts that learned potentials proposed, and r²SCAN+rVV10, optB88-vdW and RPBE are single points on those structures. optB88-vdW is close kin to rev-vdW-DF2, so their agreement shows little, and RPBE has no dispersion, so it binds large fragments too weakly. A star marks what is adsorbed. Each fragment is alone in its cell on a clean face, where a film that grows is crowded and rough. Energies are electronic, with no zero-point energy unless they say so. Against 15 barriers of small molecules on Ru, Rh, Ir and NiAl, derived from measurements (three are those of functionals that match molecular beams, one of them RPBE), the mean absolute error was 0.41 eV (46% of the mean size) in rev-vdW-DF2, 0.50 (55%) in r²SCAN+rVV10, 0.35 (39%) in optB88-vdW and 0.16 (18%) in RPBE. On average rev-vdW-DF2 put the 7 from the gas 0.56 eV (77%) too low, the 5 splittings on the surface 0.29 eV (31%) too low and the 3 recombinations 0.28 eV (22%) too high. In rev-vdW-DF2, 29 differences between them of over 0.2 eV (0.87 on average) were 58% off, and 86% had the right sign. So rev-vdW-DF2 missed our pass mark (0.2 eV and 25%, with differences under 50% off and 85% right in sign). RPBE met it. Trends between faces are barely tested. No measured case had a halogen, a precursor or a large ligand, or was on Mo or a silicide. In all 26 whole reactions that were checked against tabulated enthalpies (of metal halides, carbonyls and RuO₄), all four methods put the way from the gaseous precursor to the film too far uphill, by a mean 1.6 to 1.9 eV a molecule (47% to 57% of the mean size). Their spread doesn't show this error, and how it's shared among the steps is unknown."], "members": [{"member": "Cu(111)", "r²SCAN+rVV10": 0.9, "optB88-vdW": 0.77, "RPBE": 0.86}, {"member": "η₂-CuAl(001)", "rev-vdW-DF2": 1.91, "r²SCAN+rVV10": 2.01, "optB88-vdW": 2.07, "RPBE": 1.5}, {"member": "θ-CuAl₂(001)", "note": "The Cu–O distance is already 2.26 Å in the minimum before this saddle, as such a bond is stretched in the reactant too. Cu(dmap)2* is 0.27 eV higher in rev-vdW-DF2 in the lowest pose found with no bond past the usual limit.", "r²SCAN+rVV10": 1.25, "optB88-vdW": 1.43, "RPBE": 1.27}, {"member": "θ-CuAl₂(101)", "note": "On the lowest proposed path DFT couldn't converge this step's saddle, so the barrier is only an estimate, which may be too high or too low. ", "r²SCAN+rVV10": 0.79, "optB88-vdW": 0.79, "RPBE": 0.79}]}]}